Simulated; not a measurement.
{"formula": "KMgVF6", "space_group": "Imma", "property": "magnetic ground state among collinear orders", "method": {"name": "r²SCAN+U (U = 1 eV on V)", "program": "dft", "known_error": "On oxides and halides with a U in our tests, it told rightly whether a magnet has a net moment or is an antiferromagnet in 158 of 184, missed measured ordered moments by 0.3 μB on average, and gave an order to 10 of 11 that really have none. Its competing phases and elements may have used any of our builds. Put on one zero, their energies agreed within 0.13 meV per atom in nine of ten, but about one magnetic run in fifty ended in another state."}, "notes": ["The moments are spins alone, and a site's is that within a sphere whose radius is about 0.4 of its atom's shortest bond.", "In our tests on five chlorides and bromides, the gap in r²SCAN with a U was up to 1.5 eV too narrow. We have tested no fluoride, whose gap may be several eV too narrow."], "caution": "Some of these results are doubtful; see the notes after them.", "values": {"magnetic_order": "antiferromagnetic", "kind_of_order_is_decided_in_this_method": true, "net_moment_μB_per_formula_unit": 0.0, "site_moments_μB": {"V": [1.52, -1.52]}, "list_of_orders": [{"order": "the ground state's order (spins opposed in all of the V–V pairs at 3.69 Å, all at 6.25 Å and none at 7.14 Å)", "energy_meV_per_magnetic_atom": -1.0}, {"order": "spins opposed in all of the V–V pairs at 3.69 Å, half at 6.25 Å and all at 7.14 Å", "energy_meV_per_magnetic_atom": -1.0}, {"order": "spins opposed in all of the V–V pairs at 3.69 Å, none at 6.25 Å and none at 7.14 Å", "energy_meV_per_magnetic_atom": -1.0}, {"order": "spins opposed in half of the V–V pairs at 3.69 Å, half at 6.25 Å and none at 7.14 Å", "energy_meV_per_magnetic_atom": -0.5}, {"order": "parallel spins", "energy_meV_per_magnetic_atom": 0}]}, "structure": {"cell": {"a": 7.136, "b": 7.386, "c": 10.259}, "sites": [["K", "4e", 0, 0.25, 0.5866], ["Mg", "4c", 0.25, 0.25, 0.25], ["V", "4a", 0, 0, 0], ["F", "4e", 0, 0.25, 0.3215], ["F", "4e", 0, 0.25, 0.928], ["F", "16j", 0.1941, 0.0556, 0.1218]], "relaxed_in": "r²SCAN+U (U = 1 eV on V)", "starting_structure": "a calculated one from the Alexandria database"}, "ground_state": {"method": "r²SCAN+U", "program": "dft", "energy_above_hull_meV_per_atom": 31}, "notes_on_the_results": {"notes": ["By their coarse meshes of k-points, the list's energies can be several meV off.", "Spins are opposed in all of the V–V pairs at 3.69 Å. The spins form alternating (011) layers, 3.0 Å apart.", "This is the lowest state found from ten collinear starts. The list's distances and energies, per V, are from rougher runs with fewer k-points, on the structure relaxed from parallel spins. With the full k-points, and relaxed only where that promised a gain, this state lies 1.0 meV per V below parallel spins. Relaxing this order promised next to no gain, so its structure is the one to which the parallel start relaxed. The list leaves out further states, from −0.5 up.", "The electrons with a U may settle in several states, and this is the lowest that a search found in this cell."]}}